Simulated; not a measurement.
{"formula": "Ba6AsSe2Cl3", "space_group": "C2/m", "property": "plasma frequency and Fermi velocity", "method": {"name": "r²SCAN+rVV10", "program": "The DFT code and BoltzTraP2 26.3.1", "known_error": "In our tests on 28 metals, its plasma frequencies missed the measured ones by 13% in the median and were mostly too high, most of all in the magnets Fe and FeSn, at 1.7 and 2.6 times the measured."}, "notes": ["BoltzTraP2 interpolated the bands from 1161 irreducible k-points. The sums over the Fermi surface are at 300 K, without spin–orbit coupling. The plasma frequency is Drude's, unscreened. All electrons are taken to have one mean free path λ, which isn't calculated. Correlations that make electrons heavier are left out."], "structure": {"cell": {"a": 8.022, "b": 13.917, "c": 7.797, "beta": 110.03}, "sites": [["Ba", "4i", 0.2484, 0, 0.7574], ["Ba", "8j", 0.2452, 0.1646, 0.2421], ["As", "2a", 0, 0, 0], ["Se", "4g", 0, 0.3335, 0], ["Cl", "2d", 0, 0.5, 0.5], ["Cl", "4h", 0, 0.1669, 0.5]], "relaxed_in": "r²SCAN+rVV10", "starting_structure": "a calculated one from the Alexandria database"}, "values": {"plasma_frequency_eV": 3.24, "rms_fermi_velocity_1e5_m_per_s": 6.41, "resistivity_times_mean_free_path_1e-16_ohm_m2": 30.4, "lowest_plasma_frequency_eV": 3.22, "highest_plasma_frequency_eV": 3.26, "resistivity_times_mean_free_path_along_best_axis_1e-16_ohm_m2": 30.4, "resistivity_times_mean_free_path_along_worst_axis_1e-16_ohm_m2": 30.5}, "ground_state": {"method": "r²SCAN+rVV10", "program": "dft", "energy_above_hull_meV_per_atom": 4, "magnetic_order": "none"}, "notes_on_the_results": {"notes": ["The plasma frequency is 3.26 eV at 10° from [10−1], 3.25 along b and 3.22 at 12° from [101], with a root mean square of 3.24. On their own k-mesh, these sums have 0.33 states per eV and atom at the Fermi level.", "The resistivity times λ is 30.5 × 10⁻¹⁶ Ω m² at 4° from c and 30.4 across that direction, with a harmonic mean of 30.4."]}, "run_times": {"this_property": ["r²SCAN+rVV10 single point with band energies, 7 runs (12 atoms, 5×5×5 k-mesh): from 20 s (bands at 165 k-points) to 72 s (bands at 1,161 k-points) on 16 vCPUs (Intel Xeon), summing to 4.8 min.", "BoltzTraP2, band interpolation and Boltzmann transport, 4 runs (12 atoms, 5 bands): from 2 s (64 irreducible k-points) to 7 s (1,161 irreducible k-points) on 4 vCPUs (AMD EPYC), summing to 16 s.", "Together these used 78 vCPU-minutes."]}}